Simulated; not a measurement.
{"formula": "C7H6N4Zn", "space_group": "C2/c", "property": "doping limits", "method": {"name": "r²SCAN+rVV10 supercells of the charged native defects, at one k-point, corrected for their size, and set against HSE06's band edges", "program": "VASP 6.6.1, with our DFT code for the band edges and the permittivity, and pydefect 0.10.1 for the correction", "known_error": "Where two crystals' limits differed by 0.75 eV or more, the one with the lower value had reached the higher measured carrier density in 26 of 26 p-type pairs, mostly against three oxides, and 36 of 47 n-type ones, and in wide gaps the limits can be too hopeful by 0.7 eV or more."}, "notes": ["A limit is the Fermi level at which the first of these native defects costs nothing, and says nothing of whether a dopant dissolves or is shallow.", "The remaining notes are on the crystal's structure and ground state.", "The gap in r²SCAN+rVV10 is typically 20 to 30% too narrow, by our tests."], "caution": "Some of these results are doubtful; see the notes after them.", "values": {"host_band_gap_eV": 5.19, "p_type_limit_above_valence_band_eV": null, "n_type_limit_below_conduction_band_eV": null, "growth_for_these_limits": "the one that needs the least gas"}, "structure": {"cell": {"a": 9.575, "b": 14.187, "c": 7.054, "beta": 118.6}, "sites": [["Zn", "4e", 0, 0.0217, 0.25], ["C", "4e", 0, 0.7179, 0.25], ["C", "8f", 0.1469, 0.3407, 0.8223], ["C", "8f", 0.2166, 0.4009, 0.9999], ["C", "8f", 0.2445, 0.3495, 0.7278], ["N", "8f", 0.1353, 0.0904, 0.1579], ["N", "8f", 0.1538, 0.0582, 0.9901], ["H", "8f", 0.0128, 0.2358, 0.8813], ["H", "8f", 0.1804, 0.4171, 0.12], ["H", "8f", 0.2337, 0.317, 0.5827]], "relaxed_in": "r²SCAN+rVV10", "starting_structure": "a measured one from the Crystallography Open Database"}, "ground_state": {"method": "r²SCAN+rVV10", "program": "our DFT code", "energy_above_hull_meV_per_atom": 208, "magnetic_order": "none"}, "notes_on_the_results": {"notes": ["The limits are from vacancies of Zn, C, N and H; the vacancy of a whole C₇N₄H₆ group; interstitial Zn, C, N and H; the antisites Zn on C, Zn on N, Zn on H, C on Zn, C on N, C on H, N on Zn, N on C, N on H, H on Zn, H on C and H on N. Of the sites of C, only three were calculated. Net charges are in brackets, with any spin. The elements' usual charges are no guide here, so each is taken with its electrons paired at growing charges of both signs, up to one that is too great for it, and beyond 4 only as far as its ions' full charges lead. Unpaired electrons are tried where one of those states has a level for them. A listed state needn't be the defect's stable one anywhere in the gap, and at a high charge may include carriers that the host traps beside it. A defect that rebuilds its bonds in a way that wasn't calculated may cost less, which would make a limit too hopeful. No group was calculated as an interstitial. The supercell has 72 atoms, and its images lie 9.5 Å apart. There, at one mean-value k-point, away from Γ, VASP relaxed 370 defect structures with PBEsol, and then, with r²SCAN+rVV10, each defect's best at each charge that it held. A relaxation stops, often at its first step in the second functional, once it is predicted to gain under 4 meV more in the first or 8 meV in the second, and that gain is counted. One that runs out of steps may have up to 50 meV left. The size correction (after Kumagai and Oba) uses a static permittivity of 2.8 to 3.2 by axis.", "Aligned by the mean electrostatic potential, HSE06's valence-band top lies 0.42 eV below r²SCAN+rVV10's, and its conduction-band bottom 0.42 eV above r²SCAN+rVV10's, whose gap is 4.35 eV with the supercell's settings. HSE06 can make a gap this wide too narrow, and both limits too hopeful. In our tests the limits were up to 0.7 eV too hopeful in main-group oxides and nitrides, and the gaps fell shortest in salts, while those of titanates and a tantalate were about right. The chemical potentials are bounded by the crystal's competing phases, calculated in our DFT code with r²SCAN+rVV10 at 0 K, and by H₂ and N₂ at 1000 K and 1 bar, with free energies from CODATA and the NIST-JANAF tables. Any lower form of its own formula is ignored. These energies put the crystal 208 meV per atom above its competing phases of other formulas, so it is taken as level with them, which narrows the chemical potentials' range or fixes them. No growth is in equilibrium with so unstable a crystal. Its own atoms' chemical potentials are on average 0.21 eV higher than those that are used, and one element's may be many times that, which could shift a limit either way.", "p-type limit: not settled, since the whole cell rearranged around the C₇N₄H₆ vacancy (2+), which might pin first. The structures that did settle put it at 1.27 eV or more, counted from the valence-band top into the gap. With the Fermi level at that value, N on C (+) costs nothing. This is with chemical potentials, counted from the elements at 0 K, of −0.65 eV for Zn, 0.00 eV for C, −0.13 eV for N and −0.44 eV for H, in equilibrium with elemental C, solid C₃H₆N₆, solid Zn(NH₂)₂ from the Materials Project and solid NH₃ from the Materials Project. By these energies the crystal can't form from H₂ and N₂ at 1000 K and 1 bar (−0.71 eV for H and −1.03 eV for N), so the growth that needs the least of those gases is taken, whether or not it is the best. For p-type doping it is usually the worst.", "In that growth, with the Fermi level at the valence-band top, the formation energies, in the order in which the donors would pin it, are −1.27 eV for N on C (+), −0.16 eV for interstitial H (+), 0.25 eV for the H vacancy (+), 0.79 eV for H on C (+), 0.88 eV for interstitial N (+), 1.14 eV for Zn on H (+), 1.51 eV for the C vacancy (+, spin 1/2), 4.22 eV for Zn on C (2+), 2.16 eV for C on N (+), 4.38 eV for N on H (2+), 4.39 eV for interstitial C (2+), 2.24 eV for interstitial C (+, spin 1/2), 2.84 eV for N on H (+, spin 1/2), 5.69 eV for the Zn vacancy (2+, spin 1), 2.97 eV for the N vacancy (+) and 3.38 eV for Zn on C (+, spin 1/2). Where a defect costs more at a greater charge, by these energies it never takes that charge with the Fermi level in the gap. For the C vacancy (2+), interstitial Zn (2+), a lower form of interstitial C (2+), a lower form of Zn on C (2+), Zn on N (+), a lower form of Zn on H (+), Zn on H (3+), C on Zn (2+), C on H (+), N on Zn (+), a lower form of N on H (2+), a lower form of H on C (+) and H on N (2+) there is only a rough estimate from PBEsol, by which each would pin the Fermi level later. N on C (+) has 3 C at 1.35 to 1.48 Å, where C had 3 C at 1.39 to 1.50 Å.", "n-type limit: not settled, since the whole cell rearranged around the Zn vacancy (2−), the C₇N₄H₆ vacancy (2−) and H on Zn (−), which might pin first. The structures that did settle put it at 0.74 eV or more, counted from the conduction-band bottom into the gap. With the Fermi level at that value, C on N (−) costs nothing. This is with chemical potentials, counted from the elements at 0 K, of −0.60 eV for Zn, 0.00 eV for C, −0.11 eV for N and −0.47 eV for H, in equilibrium with elemental C, solid C₃H₆N₆, solid Zn(NH₂)₂ from the Materials Project and solid ZnCN₃H₃ from our own calculations. By these energies the crystal can't form from H₂ and N₂ at 1000 K and 1 bar (−0.71 eV for H and −1.03 eV for N), so the growth that needs the least of those gases is taken, whether or not it is the best. For p-type doping it is usually the worst. The limit depends on how stable solid ZnCN₃H₃ really is, for which only a predicted structure was used.", "In that growth, with the Fermi level at the conduction-band bottom, the formation energies, in the order in which the acceptors would pin it, are −0.74 eV for C on N (−), −0.14 eV for H on N (−, spin 1/2), 0.01 eV for the H vacancy (−), 0.20 eV for H on C (−), 0.41 eV for the N vacancy (−), 0.95 eV for H on N (2−), 0.96 eV for the N vacancy (2−, spin 1/2), 0.99 eV for N on H (2−), 0.50 eV for N on H (−, spin 1/2), 0.57 eV for interstitial H (−), 1.76 eV for the C vacancy (2−), 0.97 eV for the C vacancy (−, spin 1/2), 3.05 eV for the N vacancy (3−), 3.32 eV for interstitial N (3−), 2.33 eV for Zn on C (2−), 2.61 eV for interstitial C (2−), 1.41 eV for Zn on H (−), 1.44 eV for interstitial N (−), 4.45 eV for H on C (3−), 1.62 eV for interstitial C (−, spin 1/2), 5.50 eV for Zn on H (3−), 1.85 eV for Zn on C (−, spin 1/2), 2.22 eV for N on C (−), 4.50 eV for C on H (2−, spin 1/2), 7.49 eV for C on H (3−), 2.56 eV for interstitial Zn (−, spin 1/2) and 3.26 eV for C on H (−). Where a defect costs more at a greater charge, by these energies it never takes that charge with the Fermi level in the gap. For the Zn vacancy (4−), a lower form of the N vacancy (3−), a lower form of the N vacancy (2−, spin 1/2), the C₇N₄H₆ vacancy (4−), a lower form of interstitial C (2−), interstitial C (4−), a lower form of interstitial N (−), a lower form of interstitial N (3−), interstitial N (2−), a lower form of Zn on C (2−), Zn on N (−), Zn on N (3−), C on Zn (2−), a lower form of C on H (3−), N on Zn (−), N on Zn (3−), N on Zn (5−), a lower form of N on C (−), a lower form of N on H (2−), a lower form of H on C (−), a lower form of H on C (3−) and a lower form of H on N (2−) there is only a rough estimate from PBEsol, by which each would pin the Fermi level later. C on N (−) has 1 N at 1.39 Å and 1 C at 1.40 Å, where N had 1 C at 1.35 Å and 1 N at 1.36 Å.", "The Zn vacancy (+), the C vacancy (4+), the C vacancy (3+), the N vacancy (3+), the N vacancy (2+), the H vacancy (3+), the H vacancy (2+), the C₇N₄H₆ vacancy (4+), interstitial Zn (4+), interstitial Zn (3+), interstitial C (4+), interstitial C (3+), interstitial N (3+), interstitial N (2+), interstitial H (3+), interstitial H (2+), Zn on C (4+), Zn on C (3+), Zn on N (3+), C on Zn (4+), C on N (3+), C on N (2+), C on H (3+), C on H (2+), N on Zn (3+), N on C (3+), N on C (2+), N on H (4+), N on H (3+), H on Zn (+), H on C (3+), H on C (2+), H on N (4+) and H on N (3+) are left out, since each doesn't hold that charge here, and takes electrons from the valence band or from distant atoms. The C vacancy (4−), the C vacancy (3−), the H vacancy (3−), the H vacancy (2−), interstitial Zn (2−), interstitial H (3−), interstitial H (2−), Zn on C (4−), Zn on C (3−), Zn on H (2−), C on Zn (4−), C on N (3−), C on N (2−), C on H (5−), C on H (4−), N on C (3−), N on C (2−), N on H (4−), N on H (3−), H on Zn (3−), H on Zn (2−), H on C (2−), H on N (4−) and H on N (3−) are left out, since each doesn't hold that charge here, and gives electrons to the conduction band or to distant atoms. Whether a defect holds a charge was tested only in PBEsol or r²SCAN, so a state that is left out might be held with the Fermi level between r²SCAN's band edge and HSE06's. A hole or an electron in a wide orbital that is made of a band's own states is taken to move with that band's edge from r²SCAN to HSE06. The formation energies above include that change, which is 0.84 eV for interstitial C (2+), 0.84 eV for N on H (2+), 0.42 eV for N on H (+, spin 1/2), 0.42 eV for interstitial Zn (−, spin 1/2), 0.84 eV for Zn on H (3−) and 0.84 eV for C on H (3−)."]}, "run_times": {"this_property": ["Our DFT code, r²SCAN single point (36 atoms, 24 k-points): 14 s on 4 vCPUs (AMD EPYC).", "Our DFT code, r²SCAN single point (36 atoms, 96 k-points): 9 s on 16 vCPUs (AMD EPYC).", "Our DFT code, r²SCAN single point with band energies, 2 runs (36 atoms, 24 k-points): 8 s (bands at 28 k-points) and 24 s (bands at 66 k-points) on 16 vCPUs.", "Our DFT code, HSE06 single point with band energies (36 atoms, 16 k-points, bands at 1 k-point): 1.8 min on 16 vCPUs (Intel Xeon).", "Our DFT code, r²SCAN single point with band energies (36 atoms, 54 k-points, bands at 4 k-points): 10 s on 16 vCPUs (Intel Xeon).", "Our DFT code, r²SCAN DFPT Γ-point phonons, permittivity and Born charges with their ground state (36 atoms, 24 k-points, further k-points of its own for the field's response): 1.8 min on 16 vCPUs (Intel Xeon).", "pydefect, finite-size charge corrections, 414 runs: 2 to 4 s each on 4 vCPUs, summing to 16 min.", "Our DFT code, r²SCAN DFPT permittivity and Born charges with their ground state (36 atoms, 24 k-points, further k-points of its own for the field's response): 27 s on 16 vCPUs (Intel Xeon).", "Our DFT code, RPA@r²SCAN dielectric matrix at one q-point with its ground state (36 atoms, 2 k-points, 1,755 empty bands, 150 eV screening cutoff): 34 s on 16 vCPUs (AMD EPYC).", "Our DFT code, DD-RSH-CAM single point (36 atoms, 16 k-points): 3.6 min on 16 vCPUs (Intel Xeon).", "Our DFT code, DD-RSH-CAM's screened stand-in single point with band energies (36 atoms, 16 k-points, bands at 2 k-points): 5.0 min on 16 vCPUs (Intel Xeon).", "Its runs, timed or not, include those on the perfect crystal, and any on an element, but not those behind its hull of competing phases."]}}